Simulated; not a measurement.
{"formula": "CsNaB2Cl8", "space_group": "P-3", "property": "spin–orbit splittings at the band edges", "method": {"name": "r²SCAN with spin–orbit coupling", "program": "dft", "known_error": "In our tests on 11 semiconductors with no atom heavier than tellurium, r²SCAN's split-off energies were typically 5% under the measured ones (in Carrier and Wei, arXiv:cond-mat/0403409), while its gaps are usually too narrow, and its spin splittings have had only one test against measurement (Sakano et al., arXiv:1205.3005)."}, "notes": ["The bands, and so the gap, were made self-consistent with spin–orbit coupling, with no atom moved.", "The crystal has an inversion, which with time reversal keeps every level twofold, so no band's spins are split.", "Coordinates of k are in the reciprocal axes of the conventional cell.", "The remaining notes are on the crystal's structure and ground state.", "The gap of a halide in r²SCAN+rVV10 is typically 25 to 35% too narrow, by our tests."], "structure": {"cell": {"a": 6.093, "c": 9.121}, "sites": [["Cs", "1a", 0, 0, 0], ["Na", "1b", 0, 0, 0.5], ["B", "2d", "1/3", "2/3", 0.2489], ["Cl", "2d", "1/3", "2/3", 0.0454], ["Cl", "6g", 0.0343, 0.3876, 0.315]], "relaxed_in": "r²SCAN+rVV10", "starting_structure": "a calculated one from the Alexandria database"}, "values": {"r²SCAN_gap_without_the_coupling_eV": 6.69, "r²SCAN_gap_with_the_coupling_eV": 6.65, "valence_top_at": "Γ", "conduction_bottom_at": "near k = (0.6, −0.24, 0.41)", "valence_spin_splitting_meV": 0, "valence_spin_splitting_coefficient_α_eV_Å": 0, "conduction_spin_splitting_meV": 0, "conduction_spin_splitting_coefficient_α_eV_Å": 0}, "ground_state": {"method": "r²SCAN+rVV10", "program": "dft", "energy_above_hull_meV_per_atom": 2, "magnetic_order": "none"}, "notes_on_the_results": {"notes": ["Without the coupling, neither edge is a threefold level that lies clear of the other bands, so no split-off energy is given."]}, "run_times": {"this_property": ["r²SCAN single point, 2 runs (12 atoms): 5 s (144 k-points) and 6 s (36 k-points) on 4 vCPUs.", "r²SCAN single point with band energies, 4 runs (12 atoms, 36 k-points): from 4 s (bands at 10 k-points) to 12 s (bands at 39 k-points) on 4 vCPUs, summing to 27 s.", "r²SCAN+SOC single point with band energies (12 atoms, 36 k-points, with a search for the band edges over many further k-points): 40 s on 16 vCPUs (Intel Xeon).", "Together these used 13 vCPU-minutes."]}}